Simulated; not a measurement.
{"formula": "CuMgPtO4", "space_group": "Imma", "property": "magnetic ground state among collinear orders", "method": {"name": "r²SCAN", "program": "dft", "known_error": "On insulators without a U in our tests, it told rightly whether a magnet has a net moment or is an antiferromagnet in 124 of 135, missed measured ordered moments by 0.4 μB on average, and gave an order to 9 of 22 that really have none. Its competing phases and elements may have used any of our builds. Put on one zero, their energies agreed within 0.13 meV per atom in nine of ten, but about one magnetic run in fifty ended in another state."}, "notes": ["The moments are spins alone, and a site's is that within a sphere whose radius is about 0.4 of its atom's shortest bond.", "A label such as O1 counts that element's sites, in the structure's order.", "The values with spin–orbit coupling rest on a further run, with no atom moved and the spins started along c. All the others leave it out.", "r²SCAN binds monovalent Cu in oxides too weakly against divalent Cu and the metal, by about 0.1 eV for each Cu atom in our test against measurement. So it makes Cu₂O unstable against CuO and Cu, though the real one is stable."], "caution": "Some of these results are doubtful; see the notes after them.", "structure": {"cell": {"a": 5.781, "b": 6.088, "c": 8.937}, "sites": [["Cu", "4c", 0.25, 0.25, 0.25], ["Mg", "4e", 0, 0.25, 0.6591], ["Pt", "4a", 0, 0, 0], ["O", "8h", 0, 0.0328, 0.2256], ["O", "8i", 0.2265, 0.25, 0.9744]], "relaxed_in": "r²SCAN", "starting_structure": "a calculated one from the Alexandria database"}, "values": {"magnetic_order": "antiferromagnetic", "kind_of_order_is_decided_in_this_method": true, "net_moment_μB_per_formula_unit": 0.0, "site_moments_μB": {"Cu": [0.66, -0.66], "O1": [0.15, -0.15, 0.0]}, "with_spin_orbit": {"sizes_of_spin_moments_μB": {"Cu": 0.66, "O": {"from": 0.0, "to": 0.15}}}, "without_it_on_the_same_k_points": {"sizes_of_spin_moments_μB": {"Cu": 0.66, "O": {"from": 0.0, "to": 0.15}}}, "list_of_orders": [{"order": "the ground state's order (spins opposed in half of the Cu–Cu pairs at 2.89 Å, half at 5.41 Å, all at 6.09 Å and half at 6.13 Å)", "energy_meV_per_magnetic_atom": -4.1}, {"order": "spins opposed in half of the Cu–Cu pairs at 2.89 Å, half at 5.41 Å, none at 6.09 Å and half at 6.13 Å", "energy_meV_per_magnetic_atom": -3.0}, {"order": "spins opposed in half of the Cu–Cu pairs at 2.89 Å, none at 5.41 Å, none at 6.09 Å and half at 6.13 Å", "energy_meV_per_magnetic_atom": -3.0}, {"order": "spins opposed in none of the Cu–Cu pairs at 2.89 Å, half at 5.41 Å, all at 6.09 Å and half at 6.13 Å", "energy_meV_per_magnetic_atom": -0.9}, {"order": "parallel spins", "energy_meV_per_magnetic_atom": 0}, {"order": "spins opposed in all of the Cu–Cu pairs at 2.89 Å, half at 5.41 Å, all at 6.09 Å and half at 6.13 Å", "energy_meV_per_magnetic_atom": 8.3}]}, "ground_state": {"method": "r²SCAN", "program": "dft", "energy_above_hull_meV_per_atom": 46}, "notes_on_the_results": {"notes": ["By their coarse meshes of k-points, the list's energies can be several meV off.", "Spins are opposed in half of the Cu–Cu pairs at 2.89 Å. The spins form (110) layers 2.1 Å apart, two up and two down.", "This is the lowest state found from ten collinear starts. The list's distances and energies, per Cu, are from rougher runs with fewer k-points, on the structure relaxed from parallel spins. With the two compared states relaxed and with the full k-points, this state lies 4.6 meV per Cu below parallel spins. The list leaves out further states, from +0.5 up.", "Without a U, the gap in r²SCAN of a compound with moments on an open d shell can be several times too narrow."]}}